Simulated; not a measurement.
{"formula": "Bi2OSe2", "space_group": "Ibam", "property": "spin–orbit splittings at the band edges", "method": {"name": "r²SCAN with spin–orbit coupling", "program": "dft", "known_error": "In our tests on 11 semiconductors with no atom heavier than tellurium, r²SCAN's split-off energies were typically 5% under the measured ones (in Carrier and Wei, arXiv:cond-mat/0403409), while its gaps are usually too narrow, and its spin splittings have had only one test against measurement (Sakano et al., arXiv:1205.3005)."}, "notes": ["The bands, and so the gap, were made self-consistent with spin–orbit coupling, with no atom moved.", "The crystal has an inversion, which with time reversal keeps every level twofold, so no band's spins are split.", "Coordinates of k are in the reciprocal axes of the conventional cell.", "The remaining notes are on the crystal's structure and ground state.", "Without spin–orbit coupling, the gap in r²SCAN of a compound of Pb, Bi or Po can be far wider than the real one, as it is in PbTe and Bi₂Te₃.", "With spin–orbit coupling a gap in r²SCAN is usually too narrow, so it needn't be nearer the real one than the gap without."], "caution": "The crystal's structure or ground state is in some doubt; see the notes after the results.", "values": {"r²SCAN_gap_without_the_coupling_eV": 1.34, "r²SCAN_gap_with_the_coupling_eV": 0.87, "valence_top_at": "near k = (0, 0.25, 0.32)", "conduction_bottom_at": "near k = (0.52, 0, 0.45)", "valence_spin_splitting_meV": 0, "valence_spin_splitting_coefficient_α_eV_Å": 0, "conduction_spin_splitting_meV": 0, "conduction_spin_splitting_coefficient_α_eV_Å": 0}, "structure": {"cell": {"a": 7.041, "b": 11.72, "c": 5.87}, "sites": [["Bi", "8j", 0.2162, 0.0893, 0], ["O", "4a", 0, 0, 0.25], ["Se", "8j", 0.1518, 0.3676, 0]], "relaxed_in": "r²SCAN", "starting_structure": "a calculated one from the Alexandria database"}, "ground_state": {"method": "r²SCAN", "program": "dft", "energy_above_hull_meV_per_atom": 102, "magnetic_order": "none"}, "notes_on_the_results": {"notes": ["Without the coupling, neither edge is a threefold level that lies clear of the other bands, so no split-off energy is given.", "The remaining notes are on the crystal's structure and ground state.", "Another structure of this formula, one from the Materials Project in space group P4/nmm, lies 72 meV per atom below the crystal."]}, "run_times": {"this_property": ["r²SCAN+SOC single point with band energies (10 atoms, 48 k-points, with a search for the band edges over many further k-points): 13 s on 16 vCPUs (AMD EPYC)."]}}